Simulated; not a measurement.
{"title": "On HfF₄(100), one Hf atom takes 2 acnac in exchange for the surface's halide", "sort": "ligand exchange", "process": "A model of a step in thermal atomic layer etching. Materials and reagents are varied systematically, so this pair needn't be a known or workable etch.", "surface": "HfF₄(100). The reacting atom is one of the top Hf atoms, chosen for its low coordination. It starts with 6 F as neighbours, of which 1 F is terminal.", "notation": "Each energy is that of its equation's right side less the left, so it's negative where energy is released. What isn't in square brackets is a gas. acnac is 4-iminopent-2-en-2-olate.", "series": [{"series": "On fluorides and fluorinated surfaces, a metal atom takes 2 acnac in exchange for the surface's halide", "what_changes": "the surface", "here": "HfF₄(100)"}, {"series": "On HfF₄(100), one Hf atom takes 2 of an anionic ligand in exchange for the surface's halide", "what_changes": "the ligand", "here": "acnac"}, {"series": "On HfF₄(100), one Hf atom takes one acnac after another", "what_changes": "their number", "here": 2}], "method": {"slab": "The slab was cut from the crystal, at r²SCAN+rVV10's lattice, as a stoichiometric and nonpolar one whose ending the learned potential PET-MAD chose. Both its sides were relaxed in r²SCAN+rVV10 before its lowest atoms were held. For this record DFT relaxed all but the 54 held atoms of the slab's 160 (Hf₃₂F₁₂₈), in a periodic cell of 12.51 by 12.51 Å at 104° (1.52 nm²) that is 32.5 Å high.", "dft": "Plane-wave PAW DFT in our DFT code, with a cutoff of 570 eV (around which the plane waves fade out), the Γ point alone, Gaussian smearing of 0.02 eV and a dipole correction. Each gas is one molecule in a box, at the same cutoff. Structures were converged on r²SCAN+rVV10's own forces, to 0.03 eV/Å unless a doubt says otherwise, by our optimiser, in which a learned potential only chooses the next point. Each energy is then a single point with a search for lower electronic states, magnetic ones included. The values in HSE06-D3(BJ), rev-vdW-DF2, RPBE and ωB97M-V are such single points on r²SCAN+rVV10's structures, and not those methods' own minima or saddles. RPBE has no dispersion term, so can put a state that dispersion binds, as it does a large adsorbed molecule, far too high.", "search": "Each changed surface was searched with the potential PET-MAD-S 1.6, learned from r²SCAN without spin, with D3(BJ) added, in 144 to 528 relaxations from random starts, short hot dynamics, ligands placed anew and hops of anions. Only forms in which every ligand is whole and bonded to the reacting atom, and no other metal atom has moved by over 1.6 Å, were counted. Those counts include a deeper search, from new starts and with more moves of anions, for the surface with 2 acnac on its Hf atom and 2 F fewer and the surface without its Hf atom and 4 F. For the surface with 2 acnac on its Hf atom and 2 F fewer, DFT also relaxed a form that was found from another start, or on the matching slab of Zr. The vacancy was also searched without the limit on moves, which gained 0.1 eV at most. More starts were then made from these states' forms and their relatives' (with other ligands, or more or fewer, on this slab or a like one), and most were first relaxed and ranked with a second learned potential. Such a start led DFT to the given form of [the surface with 2 acnac on its Hf atom and 2 F fewer]. This record's counts and times leave out that ranking, and the starts that weren't kept. Molecules' shapes and spins were searched with the learned potential OrbMol-v2. DFT relaxed the lowest one or few of each, and its own lowest is given. A lower form may exist.", "crystal": "The bulk crystal is HfF₄ in the space group C2/c, relaxed in r²SCAN+rVV10, with a 3×3×4 mesh of k-points."}, "known_errors": ["This sort missed our check against the temperatures at which chlorosilanes and TiCl₄ begin to etch fluoride powders, which tests only an order. Over 17 cases, the energy of an atom's whole removal from one flat face in r²SCAN+rVV10 put 28 of 38 like pairs (74%) in the measured order, where the mark was 75% and chance gives 50%. Those cases rest on seven slabs, and no other ligand or sort of surface was tested.", "A search with twice the effort and another seed led DFT to a form of one of the changed surfaces over 0.1 eV lower in 11 of 46 repeated cases (by up to 1.33 eV). Those repeats were made without any deeper search. On halides, slabs with 1.5 to 2.1 times the atoms changed 12 cases' energies by 0.076 eV on average (2.1% of their mean size), and by at most 0.22. VASP, on the same structures and where it found the same total moments, changed 26 cases' energies by 0.035 eV on average (1.3% of their mean size), and by at most 0.18. A finer k-mesh changed 24 cases' energies by 0.007 eV on average (0.2% of their mean size), and by at most 0.08.", "With two or more ligands on the atom, one search alone can miss a far lower form. ", "Molecules and crystals passed our check of the changes between like cases, against measured or tabulated enthalpies, which include the vibrations that these energies lack. r²SCAN+rVV10's mean errors, with their shares of the enthalpies' mean size, were 0.17 eV (5%) for 19 sublimations of halides, 0.10 eV (9%) for 13 gaseous dimers and adducts, 0.31 eV (33%) for 9 gas reactions that each exchange two to four F for Cl (half of it from InF₃ alone) and 0.33 eV (35%) for 4 reactions that form gaseous acetylacetonates. In the first two groups its values mostly lie above the enthalpies. On r²SCAN+rVV10's structures the four shares were 4, 8, 50 and 52% in HSE06-D3(BJ); 11, 10, 39 and 46% in rev-vdW-DF2; 43, 42, 41 and 53% in RPBE; 4, 5, 35 and 24% in ωB97M-V.", "Energies are electronic ones, extrapolated to no smearing, with no zero-point, thermal or entropy terms and no spin–orbit coupling. They hold for this slab and coverage, and the slab's size wasn't varied for this case.", "These are differences between minima. No barrier was calculated, nor any decomposition of the ligands, and each gas is the one written molecule, though some would condense or form larger ones."], "doubts": ["Some of these results are doubtful; see the notes after them."], "values": [{"quantity": "energy to take up the last ligand from its acid", "definition": "[the surface with 1 acnac on its Hf atom and 1 F fewer] + Hacnac → [the surface with 2 acnac on its Hf atom and 2 F fewer] + HF", "eV": {"r²SCAN+rVV10": 0.13, "HSE06-D3(BJ)": 0.17, "rev-vdW-DF2": 0.36, "RPBE": 1.73, "ωB97M-V": -0.02}, "agreement": "The 4 methods with dispersion lie on both sides of zero, and span 0.38 eV, at least twice the size of r²SCAN+rVV10's value. RPBE, without dispersion, has the same sign as r²SCAN+rVV10."}, {"quantity": "energy for the atom to leave with its ligands", "definition": "[the surface with 2 acnac on its Hf atom and 2 F fewer] → [the surface without its Hf atom and 4 F] + HfF₂(acnac)₂", "eV": {"r²SCAN+rVV10": 4.43, "HSE06-D3(BJ)": 3.97, "rev-vdW-DF2": 3.21, "RPBE": -0.48, "ωB97M-V": 4.58}, "agreement": "The 4 methods with dispersion agree on the sign, and span 1.37 eV, or 31% of r²SCAN+rVV10's value. RPBE, without dispersion, has the opposite sign to r²SCAN+rVV10."}, {"quantity": "energy for the atom to leave as its plain halide", "definition": "[the starting surface] → [the surface without its Hf atom and 4 F] + HfF₄", "eV": {"r²SCAN+rVV10": 3.65, "HSE06-D3(BJ)": 3.23, "rev-vdW-DF2": 2.69, "RPBE": 0.81, "ωB97M-V": 3.69}, "agreement": "The 4 methods with dispersion agree on the sign, and span 1.00 eV, or 27% of r²SCAN+rVV10's value. RPBE, without dispersion, has the same sign as r²SCAN+rVV10."}, {"quantity": "energy of the whole removal from this site", "definition": "[the starting surface] + 2 Hacnac → [the surface without its Hf atom and 4 F] + HfF₂(acnac)₂ + 2 HF", "eV": {"r²SCAN+rVV10": 3.39, "HSE06-D3(BJ)": 2.97, "rev-vdW-DF2": 2.64, "RPBE": 1.28, "ωB97M-V": 3.3}, "agreement": "The 4 methods with dispersion agree on the sign, and span 0.75 eV, or 22% of r²SCAN+rVV10's value. RPBE, without dispersion, has the same sign as r²SCAN+rVV10."}, {"quantity": "energy of the whole removal from the bulk crystal", "definition": "[one Hf atom's share of the bulk crystal] + 2 Hacnac → HfF₂(acnac)₂ + 2 HF", "eV": {"r²SCAN+rVV10": 2.47, "HSE06-D3(BJ)": 2.12, "rev-vdW-DF2": 1.93, "RPBE": 0.96, "ωB97M-V": 2.39}, "agreement": "The 4 methods with dispersion agree on the sign, and span 0.54 eV, or 22% of r²SCAN+rVV10's value. RPBE, without dispersion, has the same sign as r²SCAN+rVV10."}], "notes": ["In the search for the surface with 2 acnac on its Hf atom and 2 F fewer, the learned potential met a form 0.38 eV below the given one, in which a ligand was no longer bonded to the reacting atom, and which DFT didn't calculate. That form was passed over, so the state may be metastable."], "states": {"about": "All of these are r²SCAN+rVV10's, unless a key names another method. An atom's number is its place in the cell, and a bonded neighbour is any atom within about 1.3 times the sum of the covalent radii. A slab's gap and edges are those of the whole thin slab at its k-points, surface states and underside included, so they aren't the material's own. Where a molecule has no bound empty level, its LUMO is a state of its box. The dipole is the whole cell's, and is positive where its positive end is on top. Numbers differ from state to state. Positions are those of the reacting atom, its ligands and their bonded neighbours, or of the atoms around a vacancy, with the vacuum along +z.", "each": [{"state": "the starting surface", "formula": "Hf₃₂F₁₂₈", "bonded_neighbours_Å": {"Hf30": "F148 1.87, F128 2.01, F134 2.02, F117 2.02, F139 2.04, F109 2.11"}, "bonds_that_tie_it_to_the_surface_Å": {"Hf30": [2.01, 2.02, 2.02, 2.04, 2.11]}, "bader_charges_e": {"Hf30": 2.91}, "gap_eV": {"r²SCAN+rVV10": 6.05, "HSE06-D3(BJ)": 7.61}, "band_edges_from_the_vacuum_eV": {"r²SCAN+rVV10": {"highest_filled": -10.83, "lowest_empty": -4.78}, "HSE06-D3(BJ)": {"highest_filled": -11.99, "lowest_empty": -4.38}}, "dipole_e_Å": 0.0, "positions_Å": "Hf30 4.20 6.51 17.83; F109 5.38 6.00 16.17; F117 4.10 4.52 18.15; F128 5.95 7.34 18.35; F134 3.69 8.34 17.14; F139 2.76 6.08 16.46; F148 3.32 6.80 19.46"}, {"state": "the surface with 1 acnac on its Hf atom and 1 F fewer", "formula": "Hf₃₂C₅H₈NOF₁₂₇", "other_starts_relaxed_by_dft_lie_higher_by_eV": [0.0, 0.09], "bonded_neighbours_Å": {"Hf30": "O160 2.00, F128 2.07, F117 2.07, F134 2.07, F109 2.11, F139 2.13, N166 2.14"}, "bonds_that_tie_it_to_the_surface_Å": {"Hf30": [2.07, 2.07, 2.07, 2.11, 2.13]}, "ligands'_bonds_to_metal_atoms_Å": ["acnac: O160–Hf30 2.00, N166–Hf30 2.14"], "rise_from_its_starting_place_Å": 0.08, "bader_charges_e": {"Hf30": 2.85, "O160": -1.22, "N166": -1.33, "sum over the ligands": -0.44}, "gap_eV": {"r²SCAN+rVV10": 3.13, "HSE06-D3(BJ)": 4.02}, "dipole_e_Å": 0.94}, {"state": "the surface with 2 acnac on its Hf atom and 2 F fewer", "formula": "Hf₃₂C₁₀H₁₆N₂O₂F₁₂₆", "other_starts_relaxed_by_dft_lie_higher_by_eV": [0.13, 0.34, 0.39, 0.4, 0.41], "bonded_neighbours_Å": {"Hf30": "O174 1.98, O159 2.06, F109 2.06, F128 2.07, F134 2.08, F117 2.09, F139 2.13"}, "bonds_that_tie_it_to_the_surface_Å": {"Hf30": [2.06, 2.07, 2.08, 2.09, 2.13]}, "ligands'_bonds_to_metal_atoms_Å": ["acnac: O159–Hf30 2.06, N165–Hf21 2.18", "acnac: O174–Hf30 1.98, N180–Hf24 2.23"], "rise_from_its_starting_place_Å": -0.05, "bader_charges_e": {"Hf30": 2.89, "O159": -1.27, "N165": -1.35, "O174": -1.28, "N180": -1.31, "sum over the ligands": -1.06}, "gap_eV": {"r²SCAN+rVV10": 3.16, "HSE06-D3(BJ)": 4.03}, "band_edges_from_the_vacuum_eV": {"r²SCAN+rVV10": {"highest_filled": -6.17, "lowest_empty": -3.01}, "HSE06-D3(BJ)": {"highest_filled": -6.63, "lowest_empty": -2.61}}, "dipole_e_Å": 1.49, "positions_Å": "Hf21 7.53 8.60 18.02; Hf24 2.94 2.73 17.81; Hf30 4.29 6.59 17.78; F109 5.34 6.04 16.09; F117 4.11 4.51 17.94; F128 5.55 8.23 17.60; F134 3.27 8.25 17.05; F139 2.74 5.99 16.46; O159 5.93 6.24 18.98; C160 6.26 5.58 20.07; C161 5.25 4.65 20.66; C162 7.50 5.68 20.65; C163 8.65 6.39 20.23; C164 9.88 6.13 21.05; N165 8.73 7.24 19.23; H166 5.51 4.40 21.69; H167 4.25 5.08 20.63; H168 5.23 3.72 20.09; H169 7.65 5.06 21.52; H170 9.74 6.55 22.05; H171 10.04 5.06 21.15; H172 10.76 6.58 20.60; H173 9.70 7.54 19.15; O174 3.01 6.77 19.28; C175 2.16 6.82 20.29; C176 2.18 8.10 21.05; C177 1.34 5.78 20.64; C178 1.33 4.48 20.03; C179 0.92 3.33 20.88; N180 1.71 4.30 18.80; H181 1.79 8.90 20.43; H182 3.21 8.37 21.29; H183 1.59 8.02 21.96; H184 0.77 5.91 21.55; H185 0.00 3.58 21.41; H186 1.69 3.14 21.63; H187 0.75 2.43 20.30; H188 1.88 5.20 18.36"}, {"state": "Hacnac", "formula": "C₅H₉NO", "bonded_neighbours_Å": {"H1": "N8 1.02"}, "bader_charges_e": {"H1": 0.51, "O2": -1.21, "N8": -1.28}}, {"state": "HF", "formula": "HF", "bonded_neighbours_Å": {"H1": "F2 0.92"}, "bader_charges_e": {"H1": 0.72, "F2": -0.72}}, {"state": "the surface without its Hf atom and 4 F", "formula": "Hf₃₁F₁₂₄", "other_starts_relaxed_by_dft_lie_higher_by_eV": [0.05, 0.13, 0.31], "bonded_neighbours_Å": {"F136": "Hf30 1.91", "F115": "Hf24 1.88", "Hf21": "F126 1.88, F138 1.89, F108 2.01, F109 2.11, F125 2.13, F112 2.14", "Hf24": "F115 1.88, F140 1.89, F141 2.03, F116 2.07, F121 2.11, F130 2.13", "Hf29": "F143 1.86, F129 2.03, F123 2.05, F128 2.06, F127 2.06, F137 2.08", "Hf22": "F52 2.02, F50 2.03, F112 2.04, F53 2.04, F45 2.08, F118 2.08, F111 2.09", "F126": "Hf21 1.88", "Hf25": "F139 1.88, F131 1.91, F122 2.13, F141 2.14, F117 2.15, F114 2.16, F108 2.20"}, "gap_eV": {"r²SCAN+rVV10": 5.8, "HSE06-D3(BJ)": 7.39}, "dipole_e_Å": -0.1, "positions_Å": "Hf21 -1.84 -3.47 17.81; Hf22 -2.16 -6.42 15.01; Hf24 2.93 2.53 17.92; Hf25 -0.41 0.39 17.89; Hf29 2.57 10.26 16.90; F115 2.97 4.06 19.01; F126 -1.27 -4.56 19.22; F136 2.88 6.15 16.21"}, {"state": "HfF₂(acnac)₂", "formula": "HfC₁₀H₁₆N₂O₂F₂", "other_starts_relaxed_by_dft_lie_higher_by_eV": [0.1], "bonded_neighbours_Å": {"Hf1": "F2 1.93, F3 1.93, O4 2.08, O19 2.08, N25 2.23, N10 2.23"}, "bader_charges_e": {"Hf1": 2.76, "F2": -0.74, "F3": -0.74, "O4": -1.26, "N10": -1.31, "O19": -1.26, "N25": -1.31}, "homo_lumo_gap_eV": {"r²SCAN+rVV10": 3.52, "HSE06-D3(BJ)": 4.31}, "positions_Å": "Hf1 10.82 11.16 10.77; F2 10.54 10.75 12.63; F3 12.20 12.49 11.01; O4 10.01 9.35 10.16; C5 10.38 8.20 9.71; C6 9.28 7.22 9.44; C7 11.70 7.87 9.50; C8 12.78 8.74 9.75; C9 14.16 8.23 9.44; N10 12.62 9.96 10.22; H11 9.65 6.28 9.05; H12 8.72 7.05 10.36; H13 8.58 7.66 8.73; H14 11.93 6.88 9.12; H15 14.34 7.28 9.96; H16 14.25 8.02 8.37; H17 14.93 8.94 9.73; H18 13.50 10.45 10.33; O19 10.35 11.89 8.87; C20 9.45 12.60 8.29; C21 9.65 12.81 6.82; C22 8.36 13.13 8.95; C23 8.13 12.97 10.34; C24 6.92 13.65 10.92; N25 8.93 12.29 11.12; H26 9.73 11.84 6.33; H27 8.84 13.38 6.37; H28 10.59 13.33 6.66; H29 7.65 13.71 8.38; H30 6.06 13.56 10.25; H31 6.66 13.25 11.89; H32 7.13 14.72 11.03; H33 8.61 12.27 12.09"}, {"state": "HfF₄", "formula": "HfF₄", "bonded_neighbours_Å": {"Hf1": "F5 1.89, F2 1.89, F4 1.89, F3 1.89"}, "bader_charges_e": {"Hf1": 2.78, "F5": -0.69}}]}, "notes_on_the_results": {"doubts": ["In the surface with 2 acnac on its Hf atom and 2 F fewer the ligands come within 2.8 Å of their periodic images, so its energy is that of a crowded layer."]}, "run_times": ["r²SCAN+rVV10 relaxation in our DFT code, with the learned potential PET-MAD choosing the steps, 18 runs (155 to 188 atoms): 59 to 693 s each on 16 vCPUs (AMD EPYC, AMD EPYC 9755, Intel Xeon).", "r²SCAN+rVV10 single point in our DFT code, with a search for lower electronic states, 18 runs (155 to 188 atoms): 144 to 1,199 s each on 16 vCPUs (AMD EPYC, AMD EPYC 9755, Intel Xeon).", "search for low forms with the learned potential PET-MAD and D3(BJ), 5 runs (155 to 188 atoms): 2,223 to 7,672 s each on 16 vCPUs (AMD EPYC, Intel Xeon).", "search for low forms with the learned potential PET-MAD and D3(BJ), 3 runs (155 to 160 atoms): 2,916 to 3,122 s each on 32 vCPUs (AMD EPYC).", "rev-vdW-DF2 single point in our DFT code, with a search for lower electronic states, 5 runs (155 to 188 atoms): 68 to 244 s each on 16 vCPUs (AMD EPYC, AMD EPYC 9755, Intel Xeon).", "RPBE single point in our DFT code, with a search for lower electronic states, 5 runs (155 to 188 atoms): 55 to 197 s each on 16 vCPUs (AMD EPYC, AMD EPYC 9755).", "HSE06-D3(BJ) single point in our DFT code, with a search for lower electronic states, 2 runs (155 to 160 atoms): 26 to 29 s each on one H200.", "ωB97M-V single point in our DFT code, with a search for lower electronic states, 2 runs (155 to 160 atoms): 72 to 75 s each on one H200.", "HSE06-D3(BJ) single point in our DFT code, with a search for lower electronic states (174 atoms): 1,114 s on 16 vCPUs (AMD EPYC).", "a run of our DFT code that needed more memory, 2 runs (33 to 174 atoms): 301 to 1,572 s each on 16 vCPUs (AMD EPYC).", "ωB97M-V single point in our DFT code, with a search for lower electronic states, 3 runs (155 to 188 atoms): 77 to 90 s each on one H100.", "HSE06-D3(BJ) single point in our DFT code, with a search for lower electronic states, 2 runs (155 to 188 atoms): 26 to 32 s each on one H100.", "search for a molecule's low forms with the learned potential OrbMol-v2, 4 runs (2 to 33 atoms): 16 to 283 s each on 8 vCPUs (AMD EPYC, Intel Xeon).", "r²SCAN+rVV10 relaxation of a molecule in our DFT code, with the learned potential OrbMol-v2 choosing the steps, 5 runs (2 to 33 atoms): 12 to 130 s each on 16 vCPUs (AMD EPYC, Intel Xeon).", "r²SCAN+rVV10 single point of a molecule in our DFT code, with a search for lower electronic states, 3 runs (2 to 16 atoms): 32 to 57 s each on 8 vCPUs (AMD EPYC).", "rev-vdW-DF2 single point of a molecule in our DFT code, with a search for lower electronic states, 3 runs (2 to 16 atoms): 18 to 33 s each on 8 vCPUs (AMD EPYC).", "RPBE single point of a molecule in our DFT code, with a search for lower electronic states, 3 runs (2 to 16 atoms): 9 to 18 s each on 8 vCPUs (AMD EPYC).", "HSE06-D3(BJ) single point of a molecule in our DFT code, with a search for lower electronic states, 2 runs (5 to 16 atoms): 11 to 19 s each on one H200.", "ωB97M-V single point of a molecule in our DFT code, with a search for lower electronic states (16 atoms): 20 s on one H200.", "HSE06-D3(BJ) single point of a molecule in our DFT code, with a search for lower electronic states (2 atoms): 19 s on 8 vCPUs (AMD EPYC).", "ωB97M-V single point of a molecule in our DFT code, with a search for lower electronic states (2 atoms): 66 s on 8 vCPUs (AMD EPYC).", "r²SCAN+rVV10 single point of a molecule in our DFT code, with a search for lower electronic states, 2 runs (33 atoms): 183 to 384 s each on 16 vCPUs (Intel Xeon).", "rev-vdW-DF2 single point of a molecule in our DFT code, with a search for lower electronic states (33 atoms): 69 s on 16 vCPUs (Intel Xeon).", "RPBE single point of a molecule in our DFT code, with a search for lower electronic states (33 atoms): 53 s on 16 vCPUs (Intel Xeon 6975P-C).", "HSE06-D3(BJ) single point of a molecule in our DFT code, with a search for lower electronic states (33 atoms): 238 s on 16 vCPUs (Intel Xeon).", "ωB97M-V single point of a molecule in our DFT code, with a search for lower electronic states, 2 runs (5 to 33 atoms): 17 to 39 s each on one H100.", "r²SCAN+rVV10 single point of the bulk crystal in our DFT code, with a search for lower electronic states (30 atoms): 32 s on 16 vCPUs (AMD EPYC).", "rev-vdW-DF2 single point of the bulk crystal in our DFT code, with a search for lower electronic states (30 atoms): 13 s on 16 vCPUs (AMD EPYC).", "RPBE single point of the bulk crystal in our DFT code, with a search for lower electronic states (30 atoms): 12 s on 16 vCPUs (AMD EPYC).", "HSE06-D3(BJ) single point of the bulk crystal in our DFT code, with a search for lower electronic states (30 atoms): 26 s on one H200.", "ωB97M-V single point of the bulk crystal in our DFT code, with a search for lower electronic states (30 atoms): 43 s on one H200."]}